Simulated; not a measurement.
{"formula": "Ta2AlC", "space_group": "P6_3/mmc", "property": "electron–phonon coupling and superconductivity", "method": {"name": "Harmonic phonons and their coupling to the electrons by linear response in r²SCAN, without spin–orbit coupling, and then the isotropic Eliashberg equations, with an assumed μ* of 0.13, the conventional value (arXiv:cond-mat/9604124), which we take at the phonons' root mean square energy", "program": "dft", "known_error": "In our tests on 39 superconductors it gave 0.3 to 5.5 times the measured transition temperature, and typically 1.3 times, on 20 its λ was typically 1.5 times the value inferred from experiment, and a few metals that hardly superconduct, or don't, got transitions of up to 12 K."}, "notes": ["The mesh of phonons stands for a supercell 12 Å wide. The electrons' smearing of 0.4 eV, with which the phonons were calculated, can hide a weak charge-density wave. For the sums over the Fermi surface, the phonons and their coupling were interpolated onto a much denser mesh.", "Spin–orbit coupling is left out, which may matter with Ta.", "A transition temperature of zero means that none was found down to 0.1 K."], "values": {"electron_phonon_coupling_lambda": 0.31, "lambda_by_the_element_that_moves": {"Ta": 0.22, "Al": 0.04, "C": 0.05}, "three_lowest_branches_share_of_lambda_percent": 23, "most_strongly_coupled_share_of_the_zone_that_gives_half_of_lambda_percent": 39, "superconducting_temperature_K": 0.0, "superconducting_temperature_at_other_mu_star_K": {"0.10": 0.16, "0.16": 0}, "superconducting_temperature_anisotropic_K": 0.0, "sommerfeld_coefficient_with_phonon_enhancement_mJ_per_K2_per_mol_of_formula_units": 3.8, "states_of_both_spins_at_fermi_level_per_eV_per_atom": 0.31, "plasma_energy_eV": 5.0, "root_mean_square_fermi_speed_1e6_m_per_s": 0.67, "coupling_weighted_logarithmic_mean_phonon_energy_meV": 22, "coupling_weighted_root_mean_square_phonon_energy_meV": 37, "lambda_times_mean_square_phonon_energy_meV2": 430, "phonon_energy_below_which_half_of_lambda_lies_meV": 18, "highest_phonon_energy_meV": 86}, "measured": ["Measured: Sommerfeld coefficient 1.77 mJ/(K²·mol of atoms) (211 MAX phase, low-temperature heat capacity)."], "structure": {"cell": {"a": 3.075, "c": 13.932}, "sites": [["Ta", "4f", "1/3", "2/3", 0.5904], ["Al", "2c", "1/3", "2/3", 0.25], ["C", "2a", 0, 0, 0]], "relaxed_in": "r²SCAN", "starting_structure": "a calculated one from the Materials Project"}, "ground_state": {"method": "r²SCAN", "program": "dft", "energy_above_hull_meV_per_atom": 5, "magnetic_order": "none"}, "notes_on_the_results": {"notes": ["With an eighth of the points on the mesh for the Fermi surface, λ comes out 4% higher. The full mesh's density of states is within 3% of the converged one. The phonons' own mesh wasn't refined. At q = (0, 0, 0.5) and q = (0.5, 0, 0.5) in the reciprocal axes of the cell that is given, where a distortion would double the primitive cell, the phonons are merely interpolated, so an instability there could be missed."]}, "run_times": {"this_property": ["r²SCAN single point, 2 runs (8 atoms): 6 s (128 k-points) and 8 s (1,024 k-points) on 4 vCPUs (AMD EPYC).", "r²SCAN relaxation (8 atoms, 432 k-points, 4 steps): 12 s on 4 vCPUs (AMD EPYC).", "r²SCAN relaxation (8 atoms, 1,024 k-points, 4 steps): 7 s on 16 vCPUs (AMD EPYC).", "r²SCAN DFPT electron–phonon coupling with its ground state, Boltzmann resistivity and Eliashberg equations (8 atoms, 432 k-points, 16-point q-mesh, 8,192-point fine k- and q-mesh): 20 min on 60 vCPUs (Intel Xeon).", "Together these used 20 vCPU-hours."]}}